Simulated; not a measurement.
{"formula": "La3Ir2Ga4", "space_group": "C2/m", "property": "plasma frequency and Fermi velocity", "method": {"name": "r²SCAN", "program": "The DFT code and BoltzTraP2 26.3.1", "known_error": "In our tests on 28 metals, its plasma frequencies missed the measured ones by 13% in the median and were mostly too high, most of all in the magnets Fe and FeSn, at 1.7 and 2.6 times the measured."}, "notes": ["BoltzTraP2 interpolated the bands from 2378 irreducible k-points. The sums over the Fermi surface are at 300 K, without spin–orbit coupling. The plasma frequency is Drude's, unscreened. All electrons are taken to have one mean free path λ, which isn't calculated. Correlations that make electrons heavier are left out."], "values": {"plasma_frequency_eV": 3.34, "rms_fermi_velocity_1e5_m_per_s": 3.99, "resistivity_times_mean_free_path_1e-16_ohm_m2": 19.2, "lowest_plasma_frequency_eV": 2.54, "highest_plasma_frequency_eV": 4.2, "resistivity_times_mean_free_path_along_best_axis_1e-16_ohm_m2": 12.5, "resistivity_times_mean_free_path_along_worst_axis_1e-16_ohm_m2": 28.6}, "structure": {"cell": {"a": 11.559, "b": 4.232, "c": 8.752, "beta": 108.22}, "sites": [["La", "2a", 0, 0, 0], ["La", "4i", 0.3173, 0, 0.3557], ["Ir", "4i", 0.389, 0, 0.7295], ["Ga", "4i", 0.029, 0, 0.3626], ["Ga", "4i", 0.2635, 0, 0.9261]], "relaxed_in": "r²SCAN", "starting_structure": "a calculated one from the Alexandria database"}, "ground_state": {"method": "r²SCAN", "program": "dft", "energy_above_hull_meV_per_atom": 42, "magnetic_order": "none"}, "notes_on_the_results": {"notes": ["The plasma frequency is 4.20 eV along b, 3.05 at 12° from [10−1] and 2.54 at 4° from [101], with a root mean square of 3.34. On their own k-mesh, these sums have 0.60 states per eV and atom at the Fermi level.", "The resistivity times λ is 12.5 × 10⁻¹⁶ Ω m² along b, 24.4 at 3° from [10−1] and 28.6 at 14° from [101], with a harmonic mean of 19.2."]}, "run_times": {"this_property": ["r²SCAN single point with band energies, 8 runs (9 atoms, 240 k-points): from 14 s (bands at 111 k-points) to 39 s (bands at 1,189 k-points) on 16 vCPUs (AMD EPYC), summing to 3.5 min.", "BoltzTraP2, band interpolation and Boltzmann transport, 4 runs (9 atoms, 6 bands): from 2 s (111 irreducible k-points) to 28 s (2,378 irreducible k-points) on 4 vCPUs (AMD EPYC), summing to 39 s.", "Together these used 59 vCPU-minutes."]}}